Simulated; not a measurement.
{"formula": "Cu3Sn", "space_group": "Cmcm", "property": "surface energy and work function", "of": {"face": "(1 1 0)", "termination": "half a plane of Cu, with Cu (out of CuSn) at 0.12 Å, CuSn at 1.06 Å, 2 Cu at 1.22 Å, Sn (out of CuSn) at 1.60 Å, half a plane of Cu at 1.80 Å and CuSn at 2.18 Å beneath it as cut"}, "method": {"name": "r²SCAN on a slab", "program": "dft", "known_error": "In our r²SCAN tests, work functions were 0.2 eV too low on average and up to 0.7 (37 faces of 16 crystals), and five elements' mean surface energies within 21% of measurement; compounds' are untested."}, "notes": ["The surface stress is rough: in our test on one face of a metal, it went from 0.8 to 1.9 N/m with the mesh and the thickness.", "The cut isn't flat, but goes round some atoms.", "The cut breaks 31.1 Cu–Sn (2.70 to 2.78 Å) and 27.2 Cu–Cu (2.57 to 2.98 Å) bonds per nm², for the two new faces together.", "The slab is bare and stoichiometric. A learned potential (PET-OMat) chose its cut and starting positions, from which r²SCAN relaxed it, with its middle held. A reconstruction may have been missed, and no other thickness was tried.", "The values leave out spin–orbit coupling.", "The remaining notes are on the crystal's structure and ground state.", "r²SCAN puts grey tin, the reference for Sn, about 0.1 eV per atom too far below white tin, the metal (against the real difference in Mehl et al., arXiv:2010.07168). So a metal's formation energy can be about 0.1 eV too high for each Sn atom, as our fit to measured intermetallics also finds, with a wide scatter. That changes its energy above the hull only where elemental Sn is a competing phase."], "structure": {"cell": {"a": 5.496, "b": 47.866, "c": 4.269}, "sites": [["Cu", "4c", 0, 0.0301, 0.25], ["Cu", "4c", 0, 0.1291, 0.25], ["Cu", "4c", 0, 0.2295, 0.25], ["Cu", "4c", 0, 0.3298, 0.25], ["Cu", "4c", 0, 0.4306, 0.25], ["Cu", "8g", 0.2366, 0.9843, 0.25], ["Cu", "8g", 0.2429, 0.5843, 0.25], ["Cu", "8g", 0.2451, 0.6845, 0.25], ["Cu", "8g", 0.2464, 0.7846, 0.25], ["Cu", "8g", 0.2486, 0.8845, 0.25], ["Sn", "4c", 0, 0.534, 0.25], ["Sn", "4c", 0, 0.6345, 0.25], ["Sn", "4c", 0, 0.7346, 0.25], ["Sn", "4c", 0, 0.8344, 0.25], ["Sn", "4c", 0, 0.9335, 0.25]], "relaxed_in": "r²SCAN", "starting_structure": "a measured one from the Crystallography Open Database", "slab": {"atoms": 80, "thickness_A": 10.9, "surface_cell": {"a": 4.27, "b": 24.09, "gamma": 90.0}}}, "values": {"surface_energy_J_per_m2": 1.11, "work_function_eV": 4.48, "tensile_surface_stress_averaged_over_directions_N_per_m": 1.4, "outer_atoms_move_out_from_slab_middle_A": {"Cu": -0.34}}, "ground_state": {"method": "r²SCAN", "program": "dft", "energy_above_hull_meV_per_atom": 31, "magnetic_order": "none"}, "notes_on_the_results": {"notes": ["Another cut of this face gives 1.12 J/m²."]}, "run_times": {"this_property": ["The learned potential PET-OMat, first guess at the structure, which DFT may not use (40 atoms): 8 s on 4 vCPUs (AMD EPYC).", "The learned potential PET-OMat, screening and relaxations of candidate slabs, 3 runs (at most 112 atoms): from 98 s to 3.0 min (both of those: 1 face) on 16 vCPUs, summing to 6.7 min.", "r²SCAN relaxation in a fixed cell, 5 runs (cell with vacuum): from 4.0 min (40 atoms, 63 k-points, 4 steps) to 1.9 h (80 atoms, 18 k-points, 4 steps) on 16 vCPUs, summing to 4.5 h.", "r²SCAN single point, 8 runs: from 1.8 min (40 atoms, 130 k-points, cell with vacuum) to 42 min (80 atoms, 39 k-points, cell with vacuum) on 16 vCPUs, summing to 2.3 h.", "Together these used 110 vCPU-hours.", "These runs were for 5 cuts of its faces together."]}}